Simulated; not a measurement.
{"formula": "LiLa4CuO8", "space_group": "Cmmm", "property": "infrared spectrum", "method": {"name": "r²SCAN, from the harmonic vibrations at Γ and the Born charges", "program": "dft", "known_error": "In our tests of r²SCAN on 200 measured infrared and Raman lines of 41 crystals, half of the frequencies were within 1.6% and nine in ten within 7%, soft ones worst, but no intensity was compared with a measurement."}, "notes": ["By symmetry, the optical modes are 6Ag + 5B1g + 2B2g + 5B3g, seen in Raman spectra alone; 7B1u + 6B2u + 7B3u, seen in infrared spectra alone; and Au, seen in neither.", "Only a few kinds of bond are examined in naming a mode's motion, so it may also stretch others.", "The lines are at their harmonic, transverse frequencies. Stability away from Γ wasn't calculated. Intensities are areas, averaged over directions and for a mole of the formula as it's written. A relative one has the largest as 100, and is null where symmetry forbids the line. Brackets give the direction of the field that is absorbed. Only the main shares of the kinetic energy are given.", "The remaining notes are on the crystal's structure and ground state.", "In our tests on oxides and fluorides of Cu or Ag that is beyond divalent, the gap in r²SCAN was typically 45 to 65% narrower than HSE06's, which may itself be too wide."], "caution": "Some of these results are doubtful; see the notes after them.", "structure": {"cell": {"a": 5.267, "b": 13.195, "c": 5.259}, "sites": [["Li", "2a", 0, 0, 0], ["La", "4i", 0, 0.3609, 0], ["La", "4j", 0, 0.1377, 0.5], ["Cu", "2c", 0.5, 0, 0.5], ["O", "4i", 0, 0.1785, 0], ["O", "4j", 0, 0.3149, 0.5], ["O", "8o", 0.2578, 0, 0.2561]], "relaxed_in": "r²SCAN", "starting_structure": "a measured one from the Crystallography Open Database"}, "values": {"infrared_active_lines": 20, "strongest_line_cm-1": 284, "its_intensity_km_per_mol": 2302, "total_intensity_km_per_mol": 11296, "highest_polar_longitudinal_frequency_cm-1": 733, "lines": [{"frequency_cm-1": 26, "symmetry": "B3g", "relative_intensity": null, "raman_active": true, "kinetic_energy": "O 76%, La 24%", "motion": "stretches La–O"}, {"frequency_cm-1": 85, "symmetry": "B1g", "relative_intensity": null, "raman_active": true, "kinetic_energy": "La 95%"}, {"frequency_cm-1": 86, "symmetry": "B3u (∥ a)", "relative_intensity": 1, "raman_active": false, "kinetic_energy": "O 56%, La 43%", "motion": "stretches La–O"}, {"frequency_cm-1": 87, "symmetry": "B3g", "relative_intensity": null, "raman_active": true, "kinetic_energy": "La 96%"}, {"frequency_cm-1": 115, "symmetry": "B1g", "relative_intensity": null, "raman_active": true, "kinetic_energy": "La 85%"}, {"frequency_cm-1": 117, "symmetry": "B1u (∥ c)", "relative_intensity": 43, "raman_active": false, "kinetic_energy": "O 53%, La 47%", "motion": "stretches La–O"}, {"frequency_cm-1": 121, "symmetry": "B3u (∥ a)", "relative_intensity": 84, "raman_active": false, "kinetic_energy": "O 79%, La 19%", "motion": "stretches La–O"}, {"frequency_cm-1": 123, "symmetry": "B2u (∥ b)", "relative_intensity": 2, "raman_active": false, "kinetic_energy": "La 98%"}, {"frequency_cm-1": 128, "symmetry": "B1u (∥ c)", "relative_intensity": 45, "raman_active": false, "kinetic_energy": "La 53%, O 44%", "motion": "stretches La–O"}, {"frequency_cm-1": 152, "symmetry": "Ag", "relative_intensity": null, "raman_active": true, "kinetic_energy": "La 99%"}, {"frequency_cm-1": 155, "symmetry": "B3g", "relative_intensity": null, "raman_active": true, "kinetic_energy": "La 75%, O 25%"}, {"frequency_cm-1": 166, "symmetry": "B2g", "relative_intensity": null, "raman_active": true, "kinetic_energy": "O 100%", "motion": "turns CuO₄ groups"}, {"frequency_cm-1": 167, "symmetry": "B2u (∥ b)", "relative_intensity": 74, "raman_active": false, "kinetic_energy": "Li 59%, O 31%"}, {"frequency_cm-1": 177, "symmetry": "B3u (∥ a)", "relative_intensity": 3, "raman_active": false, "kinetic_energy": "O 50%, La 48%"}, {"frequency_cm-1": 185, "symmetry": "B2u (∥ b)", "relative_intensity": 5, "raman_active": false, "kinetic_energy": "Cu 60%, La 16%, Li 15%", "motion": "shifts CuO₄ groups"}, {"frequency_cm-1": 199, "symmetry": "B1u (∥ c)", "relative_intensity": 4, "raman_active": false, "kinetic_energy": "Cu 42%, O 41%", "motion": "shifts CuO₄ groups"}, {"frequency_cm-1": 200, "symmetry": "B3u (∥ a)", "relative_intensity": 4, "raman_active": false, "kinetic_energy": "Cu 42%, O 41%", "motion": "shifts CuO₄ groups"}, {"frequency_cm-1": 228, "symmetry": "Ag", "relative_intensity": null, "raman_active": true, "kinetic_energy": "La 97%"}, {"frequency_cm-1": 232, "symmetry": "B1g", "relative_intensity": null, "raman_active": true, "kinetic_energy": "O 96%", "motion": "stretches La–O"}, {"frequency_cm-1": 236, "symmetry": "B3g", "relative_intensity": null, "raman_active": true, "kinetic_energy": "O 96%", "motion": "stretches La–O"}, {"frequency_cm-1": 242, "symmetry": "B1g", "relative_intensity": null, "raman_active": true, "kinetic_energy": "O 92%", "motion": "turns CuO₄ groups"}, {"frequency_cm-1": 262, "symmetry": "Au", "relative_intensity": null, "raman_active": false, "kinetic_energy": "O 100%", "motion": "bends CuO₄ groups"}, {"frequency_cm-1": 274, "symmetry": "B3g", "relative_intensity": null, "raman_active": true, "kinetic_energy": "O 100%", "motion": "turns CuO₄ groups"}, {"frequency_cm-1": 284, "symmetry": "B2u (∥ b)", "relative_intensity": 100, "raman_active": false, "kinetic_energy": "O 59%, Cu 25%", "motion": "bends CuO₄ groups"}, {"frequency_cm-1": 307, "symmetry": "B1u (∥ c)", "relative_intensity": 0, "raman_active": false, "kinetic_energy": "O 88%", "motion": "stretches La–O"}, {"frequency_cm-1": 317, "symmetry": "B1g", "relative_intensity": null, "raman_active": true, "kinetic_energy": "O 92%", "motion": "stretches La–O"}, {"frequency_cm-1": 352, "symmetry": "Ag", "relative_intensity": null, "raman_active": true, "kinetic_energy": "O 97%"}, {"frequency_cm-1": 398, "symmetry": "B2u (∥ b)", "relative_intensity": 0, "raman_active": false, "kinetic_energy": "O 88%"}, {"frequency_cm-1": 417, "symmetry": "Ag", "relative_intensity": null, "raman_active": true, "kinetic_energy": "O 99%"}, {"frequency_cm-1": 419, "symmetry": "B3u (∥ a)", "relative_intensity": 23, "raman_active": false, "kinetic_energy": "O 80%, Cu 17%", "motion": "bends CuO₄ groups"}, {"frequency_cm-1": 421, "symmetry": "B1u (∥ c)", "relative_intensity": 22, "raman_active": false, "kinetic_energy": "O 80%, Cu 17%", "motion": "bends CuO₄ groups"}, {"frequency_cm-1": 509, "symmetry": "B2u (∥ b)", "relative_intensity": 4, "raman_active": false, "kinetic_energy": "O 95%", "motion": "stretches La–O"}, {"frequency_cm-1": 515, "symmetry": "Ag", "relative_intensity": null, "raman_active": true, "kinetic_energy": "O 100%", "motion": "bends CuO₄ groups"}, {"frequency_cm-1": 517, "symmetry": "B3u (∥ a)", "relative_intensity": 11, "raman_active": false, "kinetic_energy": "Li 91%"}, {"frequency_cm-1": 519, "symmetry": "B1u (∥ c)", "relative_intensity": 11, "raman_active": false, "kinetic_energy": "Li 91%"}, {"frequency_cm-1": 554, "symmetry": "B2g", "relative_intensity": null, "raman_active": true, "kinetic_energy": "O 100%", "motion": "stretches Cu–O antisymmetrically"}, {"frequency_cm-1": 697, "symmetry": "B1u (∥ c)", "relative_intensity": 27, "raman_active": false, "kinetic_energy": "O 75%, Cu 22%", "motion": "stretches Cu–O antisymmetrically"}, {"frequency_cm-1": 699, "symmetry": "B3u (∥ a)", "relative_intensity": 26, "raman_active": false, "kinetic_energy": "O 75%, Cu 22%", "motion": "stretches Cu–O antisymmetrically"}, {"frequency_cm-1": 701, "symmetry": "Ag", "relative_intensity": null, "raman_active": true, "kinetic_energy": "O 100%", "motion": "stretches Cu–O symmetrically"}]}, "ground_state": {"method": "r²SCAN", "program": "dft", "energy_above_hull_meV_per_atom": 0, "magnetic_order": "none"}, "notes_on_the_results": {"notes": ["The second strongest line, at 121 cm⁻¹, is 84% as strong as the strongest, so a small error could make them change places.", "The Born charges, as means over directions and each element's atoms, are 1.44 for Li, 4.13 for La, 1.50 for Cu and −2.43 for O. A line's dipole needn't follow from the mean Born charges, since their principal values run from 1.01 to 1.65 for Li and from −3.18 to −1.91 for O.", "The lowest vibration at Γ, at 26 cm⁻¹, is too near zero to tell whether the crystal would distort.", "The remaining notes are on the crystal's structure and ground state.", "Learned potentials relaxed some other structures of this formula and put them higher, and DFT didn't calculate them, so one may still be lower."]}, "run_times": {"this_property": ["r²SCAN DFPT Γ-point phonons, permittivity and Born charges with their ground state (14 atoms, 120 k-points, further k-points of its own for the field's response): 3.8 min on 4 vCPUs (Intel Xeon 6975P-C)."]}}